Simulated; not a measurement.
{"formula": "Pd2O3", "space_group": "C2/m", "property": "Bader charges", "method": {"name": "r²SCAN, with Bader's analysis of the density", "program": "our DFT code", "known_error": "In our tests on over 100 crystals, our DFT code's and VASP's mean charges of an element differed by 0.01 e in the median, and by about 0.3 e at most, in perchlorates, where our DFT code's match a calculation with all the electrons."}, "notes": ["Sites are numbered by element in the order of the structure's list, and are given only where an element's atoms differ by 0.05 e or more.", "A Bader charge is not an oxidation state: in a salt it's usually smaller, and in an alloy it also counts how the atoms share the space.", "Our own script averages the atoms' charges, and gives any maximum of the density on a bond between two like atoms of a non-metal or metalloid to those atoms.", "Electrons between the atoms, as in an electride, count as an atom's unless the density has a maximum there.", "The remaining notes are on the crystal's structure and ground state.", "Without a U, r²SCAN can turn an insulating oxide or halide with moments into a metal.", "r²SCAN can give a metal moments that are too large, or that the real one lacks, and can choose the wrong order."], "structure": {"cell": {"a": 11.932, "b": 3.075, "c": 6.32, "beta": 102.12}, "sites": [["Pd", "2a", 0, 0, 0], ["Pd", "2d", 0, 0.5, 0.5], ["Pd", "4i", 0.2486, 0, 0.7432], ["O", "4i", 0.1727, 0, 0.0763], ["O", "4i", 0.3298, 0, 0.4463], ["O", "4i", 0.4761, 0, 0.1852]], "relaxed_in": "r²SCAN", "starting_structure": "a calculated one from the Open Quantum Materials Database"}, "values": {"mean_charges_e": {"Pd": 1.26, "O": -0.84}, "charges_of_unlike_sites_e": {"Pd1": 1.5, "Pd2": 1.02, "Pd3": 1.26}, "mean_basin_volumes_Å3": {"Pd": 13.1, "O": 10.1}}, "ground_state": {"method": "r²SCAN", "program": "our DFT code", "energy_above_hull_meV_per_atom": 6, "magnetic_order": "antiferromagnetic"}, "notes_on_the_results": {"notes": ["The remaining notes are on the crystal's structure and ground state.", "The crystal lies 6 meV per atom above another structure of this formula, one from OQMD in space group Cmmm."]}, "run_times": {"this_property": ["Our DFT code, r²SCAN single point with Bader charges (20 atoms, 384 k-points, spin-polarised): 56 s on 16 vCPUs (AMD EPYC)."]}}